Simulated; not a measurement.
{"formula": "Ca3Si2O7", "space_group": "P2_1/c", "property": "pair of antisites", "of": {"defect": "Ca and Si on each other's sites", "charge": 0}, "method": {"name": "r²SCAN supercell, relaxed in a fixed cell", "program": "dft", "known_error": "It wasn't checked against measurement; in seven tests a larger cell changed it by up to 0.34 eV, and may change it by more where the two atoms aren't neighbours or leave their sites."}, "notes": ["Two nearby atoms of unlike elements, from among Ca and Si, were exchanged in a supercell of 96 atoms that repeats every 10.6 Å, and all atoms were relaxed in the fixed cell.", "Only the neutral defect was calculated, though in a crystal with a gap a charged one may cost less.", "An element's sites are numbered in the order in which the structure lists them.", "The remaining notes are on the crystal's structure and ground state.", "The gap in r²SCAN is typically 20 to 30% too narrow, by our tests."], "structure": {"cell": {"a": 7.858, "b": 8.89, "c": 10.559, "beta": 119.5}, "sites": [["Ca", "4e", 0.2094, 0.0751, 0.1684], ["Ca", "4e", 0.2849, 0.093, 0.8412], ["Ca", "4e", 0.2896, 0.5587, 0.0089], ["Si", "4e", 0.016, 0.2155, 0.4102], ["Si", "4e", 0.4325, 0.734, 0.296], ["O", "4e", 0.0266, 0.1036, 0.9015], ["O", "4e", 0.0671, 0.1629, 0.5729], ["O", "4e", 0.1567, 0.1415, 0.3568], ["O", "4e", 0.21, 0.6543, 0.2029], ["O", "4e", 0.4214, 0.602, 0.8571], ["O", "4e", 0.451, 0.1021, 0.089], ["O", "4e", 0.4924, 0.2392, 0.3217]], "relaxed_in": "r²SCAN", "starting_structure": "a measured one from the Crystallography Open Database"}, "values": {"energy_to_exchange_two_nearby_atoms_eV": 5.11}, "ground_state": {"method": "r²SCAN", "program": "dft", "energy_above_hull_meV_per_atom": 5, "magnetic_order": "none"}, "notes_on_the_results": {"notes": ["The cheapest pair is Ca1–Si2 (3.00 Å), whose exchange takes 5.11 eV.", "The mean distance to the atoms that were nearest to each site goes from 2.40 to 2.27 Å with Si on Ca1's site (6 O, which end at 1.69 to 3.58 Å) and from 1.63 to 2.21 Å with Ca on Si2's site (4 O, which end at 2.11 to 2.26 Å). The distances that shorten by 0.4 Å or more, to under 3.6 Å, are 1 Ca–Ca from 3.58 to 3.16 Å, 2 O–Si from 2.46 to 1.69 Å, 1 O–Si from 2.57 to 1.75 Å, 1 Ca–O from 2.93 to 2.44 Å, 1 O–Si from 2.27 to 1.81 Å, 1 Ca–O from 3.81 to 2.49 Å and 27 more, which may include new bonds. Besides, 1 Ca and 6 O move by 0.6 to 1.4 Å.", "The crystal's gap in r²SCAN is 5.09 eV, and the swap leaves 6.0 electrons in it, about 0.4 eV above the valence band, and 2.0 electrons in it, about 0.8 eV above the valence band. Further filled levels lie up to about 0.2 eV above the valence band.", "A learned potential (PET-OMat) gave DFT its first guesses, and found no other low minimum by pushing the atoms around this pair, leaving aside any in which it goes back. Also relaxed: Ca3–Si2 (3.49 Å), 0.50 eV higher; Ca2–Si1 (3.07 Å), 0.52 eV higher; Ca3–Si1 (3.23 Å), 0.63 eV higher; Ca3–Si1 (3.07 Å), 0.84 eV higher. Further pairs were relaxed only with that potential, which puts Ca1–Si1 (3.02 Å), Ca2–Si2 (3.25 Å), Ca1–Si2 (3.43 Å) and 3 more higher, though it can misrank them."]}, "run_times": {"this_property": ["The learned potential PET-OMat, relaxations of a supercell with an antisite pair (96 atoms, 11 defect positions): 2.8 min on 16 vCPUs (Intel Xeon).", "r²SCAN relaxation in a fixed cell, 6 runs (96 atoms, 9 k-points): from 57 s (6 steps) to 96 s (8 steps) on 16 vCPUs (AMD EPYC), summing to 8.0 min.", "r²SCAN single point, 13 runs: from 11 s (48 atoms, 18 k-points) to 89 s (96 atoms, 9 k-points, spin-polarised) on 16 vCPUs (AMD EPYC), summing to 13 min.", "Together these used 6.5 vCPU-hours.", "Its runs, timed or not, include those on the perfect crystal."]}}